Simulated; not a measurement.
{"formula": "Y8PtAs3Te4", "space_group": "R-3m", "property": "Bader charges", "method": {"name": "r²SCAN+rVV10, with Bader's analysis of the density", "program": "our DFT code", "known_error": "In our tests on over 100 crystals, our DFT code's and VASP's mean charges of an element differed by 0.01 e in the median, and by about 0.3 e at most, in perchlorates, where our DFT code's match a calculation with all the electrons."}, "notes": ["A Bader charge is not an oxidation state: in a salt it's usually smaller, and in an alloy it also counts how the atoms share the space.", "Our own script averages the atoms' charges, and gives any maximum of the density on a bond between two like atoms of a non-metal or metalloid to those atoms.", "Electrons between the atoms, as in an electride, count as an atom's unless the density has a maximum there.", "The values leave out spin–orbit coupling."], "caution": "The crystal's structure or ground state is in some doubt; see the notes after the results.", "structure": {"cell": {"a": 8.401, "c": 21.09}, "sites": [["Y", "6c", 0, 0, 0.2605], ["Y", "18h", 0.1628, 0.8372, 0.0724], ["Pt", "3a", 0, 0, 0], ["As", "9e", 0.5, 0, 0], ["Te", "3b", 0, 0, 0.5], ["Te", "9d", 0.5, 0, 0.5]], "relaxed_in": "r²SCAN+rVV10", "starting_structure": "a calculated one from the Alexandria database"}, "values": {"mean_charges_e": {"Y": 1.75, "Pt": -2.47, "As": -1.95, "Te": -1.42}, "mean_basin_volumes_Å3": {"Y": 16.2, "Pt": 36.6, "As": 34.2, "Te": 40.3}}, "ground_state": {"method": "r²SCAN+rVV10", "program": "our DFT code", "energy_above_hull_meV_per_atom": 41, "magnetic_order": "ferromagnetic", "kind_of_order_is_decided_in_this_method": false}, "notes_on_the_results": {"notes": ["The remaining notes are on the crystal's structure and ground state.", "The magnetic order is undecided, since a rougher run with opposed spins, which are slight within the atomic spheres, ended near or below parallel spins and wasn't followed up. DFT often gives a metal weak moments that the real one lacks, so this one's may not be real."]}, "run_times": {"this_property": ["Our DFT code, r²SCAN+rVV10 single point with Bader charges (16 atoms, 8×8×8 k-mesh, spin-polarised): 93 s on 16 vCPUs (AMD EPYC)."]}}